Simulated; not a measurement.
{"formula": "V2O(PO4)", "space_group": "I4_1/amd", "property": "surface energy and work function", "of": {"face": "(1 1 0)", "termination": "half a plane of V2O4, with OP at 0.92 Å, V2O4 at 1.88 Å and OP at 2.83 Å beneath it as cut"}, "method": {"name": "r²SCAN on a slab", "program": "dft", "known_error": "In our r²SCAN tests on four faces of Fe and Ni, work functions were 0.25 to 1.0 eV too low, and Fe's mean surface energy matched measurement; other magnets' are untested."}, "notes": ["The slab was started in the crystal's magnetic order, and no other was tried at the face.", "The surface stress is rough: in our test on one face of a metal, it went from 0.8 to 1.9 N/m with the mesh and the thickness.", "The moments are sizes, for each element's outermost atoms, however deep those lie. Each is within a sphere whose radius is about 0.4 of its atom's shortest bond, so a change in that bond at the face changes the value by that alone.", "The cut leaves half of one plane on each side, and a face that ends in a whole plane can have very different values.", "The cut breaks 21.2 V–O (2.05 to 2.07 Å) bonds per nm², for the two new faces together.", "The slab's atoms weren't shaken in DFT, so any distortion that orders the orbitals at the face may have been missed. In our tests with a U on six faces whose ions have a choice of orbitals, shaking lowered two surface energies, by 12 and 23%.", "The slab is bare and stoichiometric. A learned potential (PET-OMat) chose its cut and starting positions, from which r²SCAN relaxed it. A reconstruction may have been missed, and no other thickness was tried.", "The remaining notes are on the crystal's structure and ground state.", "Without a U, r²SCAN can turn an insulating oxide or halide with moments into a metal.", "r²SCAN can give a metal moments that are too large, or that the real one lacks, and can choose the wrong order."], "caution": "Some of these results are doubtful; see the notes after them.", "values": {"surface_energy_J_per_m2": 1.69, "work_function_eV": 4.42, "tensile_surface_stress_averaged_over_directions_N_per_m": 0.7, "outer_atoms_move_out_from_slab_middle_A": {"O": {"least": -0.22, "greatest": 0.01}, "V": -0.35}, "moment_within_spheres_of_topmost_atoms_μB": {"V": 1.8}, "their_moment_within_spheres_in_the_crystal_μB": {"V": 1.91}}, "structure": {"origin_choice": 2, "cell": {"a": 5.391, "c": 12.352}, "sites": [["V", "8c", 0, 0, 0], ["P", "4b", 0, 0.25, 0.375], ["O", "4a", 0, 0.75, 0.125], ["O", "16h", 0, 0.0114, 0.3074]], "relaxed_in": "r²SCAN", "starting_structure": "a calculated one from the Materials Project", "slab": {"atoms": 48, "thickness_A": 11.4, "surface_cell": {"a": 7.26, "b": 7.26, "gamma": 116.6}}}, "ground_state": {"method": "r²SCAN", "program": "dft", "energy_above_hull_meV_per_atom": 0, "magnetic_order": "ferromagnetic"}, "notes_on_the_results": {"notes": ["In r²SCAN+U (U = 1 eV on V) the crystal is a metal. Here it's relaxed and cut without the U, which our slabs keep only for closed shells, or for magnets with a clear gap. The slab's d or f electrons may still have settled in other orbitals than the crystal's, which isn't checked directly.", "Another cut of this face gives 1.6 J/m², as the mean of its two sides.", "Another cut of this face gives 1.53 J/m²."]}, "run_times": {"this_property": ["The learned potential PET-OMat, first guess at the structure, which DFT may not use (16 atoms): 13 s on 4 vCPUs (AMD EPYC).", "The learned potential PET-OMat, screening and relaxations of candidate slabs, 3 runs (at most 96 atoms): from 3.3 min (1 face) to 11 min (12 faces) on 16 vCPUs (AMD EPYC), summing to 20 min.", "r²SCAN relaxation in a fixed cell, 7 runs (spin-polarised, cell with vacuum): from 2.6 min (48 atoms, 25 k-points, 10 steps) to 19 min (96 atoms, 20 k-points, 12 steps) on 16 vCPUs (AMD EPYC), summing to 48 min.", "r²SCAN single point, 12 runs (spin-polarised): from 46 s (16 atoms, 1,088 k-points) to 9.2 min (96 atoms, 55 k-points, cell with vacuum) on 16 vCPUs (AMD EPYC), summing to 40 min.", "r²SCAN single point (96 atoms, 48 k-points, spin-polarised, cell with vacuum): 7.4 min on 32 vCPUs (AMD EPYC).", "Together these used 33 vCPU-hours.", "These runs were for 7 cuts of its faces together."]}}